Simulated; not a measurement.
{"formula": "Rb3PuF6", "space_group": "P2_1/c", "property": "effective masses", "method": {"name": "r²SCAN without spin–orbit coupling or phonons, as the bare bands' conductivity masses, averaged over each edge's carriers at 300 K", "program": "The DFT code and BoltzTraP2 26.3.1"}, "notes": ["A carrier's mass is the harmonic mean over directions.", "The distance to the next band is the least at one k-point, among the states within 0.1 eV of the edge.", "A density-of-states mass is that of one band with both spins which would hold as many carriers.", "The moments are held in their order, which a real crystal may have lost at 300 K. Another order, even of nearly the same energy, can halve or double a heavy mass.", "Values are capped at 50 mₑ. A heavier mass is only rough, and the interpolation's noise can make it far too light.", "In reality an actinide's 5f bands are much changed by spin–orbit coupling and by correlation, which are left out, so the figures for any edge that is made of them are only a rough guide.", "Coordinates of k are in the reciprocal axes of the conventional cell.", "The remaining notes are on the crystal's structure and ground state.", "A partly filled 5f shell has several states in r²SCAN, and a calculation can end in one that is up to 0.1 eV per atom above the lowest, with another gap and another ranking of the magnetic orders.", "r²SCAN puts the filled 5f levels of plutonium too high and the empty ones too low, so the real gap may be much wider than r²SCAN's, as it was by 1.5 to 2 eV in our tests of three dioxides.", "With spin–orbit coupling a gap in r²SCAN is usually too narrow, so it needn't be nearer the real one than the gap without.", "r²SCAN can choose the wrong magnetic order, or give one to a crystal that really has none."], "caution": "Some of these results are doubtful; see the notes after them.", "values": {"electron_mass_mₑ": "over 50", "electron_masses_by_direction_mₑ": {"at 17° from a": "over 50", "along b": "over 50", "at 17° from the normal to the ab plane": "over 50"}, "electron_density_of_states_mass_mₑ": 26, "effective_density_of_conduction_states_at_300_K_per_cm3": 3.2e+21, "conduction_bottom_at": "zone-boundary point k = (0.5, 0, 0)", "distance_to_the_next_conduction_band_of_its_spin_eV": 0.0, "distance_to_the_conduction_bottom_of_the_other_spin_eV": 0.44, "hole_mass_mₑ": "over 50", "hole_masses_by_direction_mₑ": {"at 3° from [10−1]": "over 50", "along b": "over 50", "at 23° from the normal to the bc plane": "over 50"}, "hole_density_of_states_mass_mₑ": 27, "effective_density_of_valence_states_at_300_K_per_cm3": 3.6e+21, "valence_top_at": "Γ", "distance_to_the_next_valence_band_of_its_spin_eV": 0.0, "distance_to_the_valence_top_of_the_other_spin_eV": "over 3"}, "structure": {"cell": {"a": 6.669, "b": 6.916, "c": 11.539, "beta": 124.72}, "sites": [["Rb", "2a", 0, 0, 0], ["Rb", "4e", 0.226, 0.0526, 0.7479], ["Pu", "2d", 0.5, 0, 0.5], ["F", "4e", 0.1732, 0.1854, 0.4406], ["F", "4e", 0.2489, 0.7369, 0.4255], ["F", "4e", 0.3998, 0.0652, 0.2757]], "relaxed_in": "r²SCAN", "starting_structure": "a calculated one from the Alexandria database"}, "ground_state": {"method": "r²SCAN", "program": "dft", "energy_above_hull_meV_per_atom": 30, "magnetic_order": "ferromagnetic", "kind_of_order_is_decided_in_this_method": false}, "notes_on_the_results": {"notes": ["Electrons, whose edge lies at the zone-boundary point k = (0.5, 0, 0): 260 mₑ at 17° from a, 300 along b and 890 at 17° from the normal to the ab plane, with a harmonic mean of 360. Their density-of-states mass, that of one band with both spins which would hold as many carriers as all their valleys do, is 25.6 mₑ. At the edge's own wavevector, the next band of its spin lies 0.02 eV higher. Among the states within 0.1 eV of the edge, that vertical distance falls to zero. The other spin's edge lies about 0.44 eV higher.", "The valence band comes within 0.02 eV of its top at the zone-boundary point k = (0.5, 0, 0) too.", "Holes, whose edge lies at Γ: 1400 mₑ at 3° from [10−1], 3700 along b and 4700 at 23° from the normal to the bc plane, with a harmonic mean of 2500. Their band comes within 0.02 eV of that edge at the zone-boundary point k = (0.5, 0, 0), where the gap counts as direct. Their density-of-states mass, that of one band with both spins which would hold as many carriers as all their valleys do, is 27.2 mₑ. At the edge's own wavevector, the next band of its spin lies 0.01 eV lower. Among the states within 0.1 eV of the edge, that vertical distance falls to zero. The other spin's edge lies about 5.02 eV lower.", "HSE06 puts the conduction bottom at Γ, so the electrons' masses may differ from these.", "The gap of these bands, 1.40 eV, is well under HSE06's, 3.49, so their edges may be other states than the real ones, or have other shapes.", "A check of the slopes at some points suggests that the interpolation makes the holes about 13% too heavy.", "The remaining notes are on the crystal's structure and ground state.", "The ground state's moments on plutonium are the spins alone, without the orbital moments that spin–orbit coupling brings. The real moments on plutonium, and their order, may be quite different, or they may vanish.", "The magnetic order is undecided, since the lowest states are too close to rank with confidence."], "on_the_method": {"known_error": "We have no test on magnets or on bands as narrow as its electrons' and holes', whose masses depend strongly on the functional, and whose real carriers often hop as small polarons."}}, "run_times": {"this_property": ["r²SCAN single point with band energies, 4 runs (20 atoms, 100 k-points, spin-polarised): from 83 s (bands at 73 k-points) to 2.5 min (bands at 320 k-points) on 16 vCPUs, summing to 7.6 min.", "BoltzTraP2, band interpolation and Boltzmann transport (20 atoms, 14 bands, 73 irreducible k-points): 5 s on 4 vCPUs (AMD EPYC).", "Together these used 2.0 vCPU-hours."]}}